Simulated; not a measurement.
{"formula": "NiGa2TeO6", "space_group": "C2/c", "property": "phonon spectrum", "method": {"name": "harmonic phonons by finite displacements in r²SCAN+U", "program": "The DFT code for the forces and phonopy 4.13 for the interpolation, with our own scripts for the force constants and sums", "known_error": "In our tests of r²SCAN on magnetic insulators, mostly with a U, the highest optical frequency at Γ, without any longitudinal shift, was typically 1% from the measured one and at worst 35% (17 crystals), and the entropy, which lacks the spins' part, up to 22% too low (4)."}, "notes": ["The force constants are from frozen waves at 8 distinct wavevectors, on a superlattice that is at least 10 Å across.", "Its magnetic state has less symmetry than its space group, as has any distortion that comes with it, which can split modes, and where it makes two kinds of one named point, the softer is listed.", "The LO–TO splitting is from Born charges and ε∞ found by perturbation theory with PBEsol+U, on the crystal as relaxed in PBEsol+U, with a U of 6.2 eV on Ni, so the longitudinal modes and the highest frequency are less sure than the rest.", "The sums over the modes are given whether or not the crystal survives to each temperature, and leave out anharmonicity, thermal expansion and the spins' part.", "An instability between the calculated wavevectors could be missed, as could a weak one to a uniform strain.", "The Debye temperature is that of a Debye spectrum with the same mean frequency, and can lie far from the usual one, which rests on the sound waves.", "The dispersion's lines are in the reciprocal axes of the conventional cell, and run from Γ up to the wave that doubles the primitive cell. A point with * is interpolated, which is least sure for the lowest branches, and can make a real mode imaginary. At ζ = 0 the longitudinal modes have their shift for that direction. The moments make some equivalent directions unlike. Each line is only one of those, and its indices don't say which.", "Wavevectors q are in the reciprocal axes of the conventional cell.", "The values leave out spin–orbit coupling.", "The remaining notes are on the crystal's structure and ground state.", "In our tests on oxides of divalent Mn or Ni, the gap in r²SCAN with a U was mostly too narrow, by up to 1.8 eV.", "r²SCAN+U can choose the wrong magnetic order, or give one to a crystal that really has none."], "structure": {"cell": {"a": 10.397, "b": 8.547, "c": 5.471, "beta": 102.75}, "sites": [["Ni", "4e", 0, 0.0897, 0.25], ["Ga", "8f", 0.2136, 0.4002, 0.2669], ["Te", "4e", 0, 0.7159, 0.25], ["O", "8f", 0.0991, 0.1067, 0.638], ["O", "8f", 0.1169, 0.2355, 0.1027], ["O", "8f", 0.1661, 0.4288, 0.5644]], "relaxed_in": "r²SCAN+U (U = 2.4 eV on Ni)", "starting_structure": "a calculated one from the Alexandria database"}, "values": {"has_imaginary_modes": false, "highest_frequency_cm-1": 782, "optical_frequencies_at_gamma_cm-1": [78, 101, 108, 109, 133, 135, 142, 153, 162, 169, 179, 183, 193, 202, 206, 210, 211, 217, 221, 242, 247, 254, 262, 266, 275, 299, 306, 317, 326, 344, 353, 381, 382, 401, 413, 417, 436, 444, 457, 466, 484, 486, 504, 538, 556, 594, 596, 609, 628, 661, 687, 696, 707, 711, 724, 770, 776], "frequencies_at_zone_boundary_cm-1": {"q = (1/2, 1/2, 0)": [48, 69, 76, 82, 98, 113, 121, 129, 136, 151, 153, 154, 176, 178, 184, 189, 201, 203, 209, 221, 231, 231, 243, 249, 251, 255, 271, 280, 301, 308, 312, 331, 343, 344, 391, 391, 417, 418, 421, 438, 448, 462, 466, 476, 502, 532, 534, 558, 598, 603, 641, 646, 682, 687, 698, 711, 714, 720, 774, 778], "q = (1, 0, 0)": [66, 70, 71, 106, 106, 110, 123, 129, 131, 155, 157, 159, 178, 179, 184, 194, 194, 203, 208, 218, 221, 227, 244, 259, 264, 267, 268, 270, 299, 306, 310, 326, 342, 346, 399, 400, 408, 413, 427, 443, 443, 456, 460, 469, 492, 519, 553, 558, 592, 618, 652, 665, 669, 673, 685, 713, 715, 733, 768, 782], "q = (0, 0, 1/2)": [78, 78, 99, 99, 106, 106, 128, 128, 136, 136, 161, 161, 175, 175, 185, 185, 194, 194, 200, 200, 218, 218, 234, 234, 250, 250, 294, 294, 306, 306, 315, 315, 354, 354, 384, 384, 428, 428, 446, 447, 456, 456, 468, 468, 512, 512, 548, 548, 594, 594, 620, 620, 672, 672, 706, 706, 753, 753, 776, 776], "q = (1/2, 1/2, 1/2)": [81, 98, 100, 105, 115, 125, 128, 128, 135, 143, 149, 163, 166, 176, 190, 193, 194, 195, 203, 210, 213, 216, 224, 242, 254, 264, 279, 285, 290, 307, 308, 332, 350, 353, 383, 397, 421, 427, 430, 442, 451, 453, 463, 477, 496, 519, 554, 554, 598, 600, 618, 623, 670, 675, 699, 709, 756, 760, 763, 774], "q = (1, 0, 1/2)": [98, 98, 105, 105, 112, 112, 132, 132, 151, 151, 155, 155, 175, 175, 186, 186, 197, 197, 206, 206, 211, 211, 247, 247, 260, 260, 266, 266, 282, 283, 332, 332, 351, 351, 395, 395, 428, 428, 433, 433, 439, 439, 467, 467, 505, 505, 559, 559, 604, 604, 622, 622, 672, 672, 701, 702, 756, 756, 770, 770]}, "dispersion_cm-1": {"(ζ, 0, 0)": {"ζ = 0": [0, 0, 0, 78, 101, 108, 109, 133, 136, 142, 153, 162, 169, 179, 183, 193, 202, 206, 210, 213, 221, 232, 247, 254, 262, 266, 275, 282, 299, 306, 317, 326, 345, 353, 381, 383, 401, 417, 436, 442, 444, 466, 484, 486, 494, 504, 538, 556, 594, 609, 628, 661, 685, 692, 696, 707, 712, 724, 770, 776], "ζ = 1/2*": [40, 47, 83, 90, 97, 111, 115, 126, 138, 148, 153, 161, 164, 180, 187, 198, 199, 206, 208, 216, 220, 233, 242, 253, 261, 265, 276, 278, 296, 304, 320, 321, 344, 348, 390, 396, 402, 413, 428, 441, 447, 461, 468, 476, 495, 515, 546, 558, 594, 613, 643, 655, 673, 686, 696, 710, 714, 726, 769, 779], "ζ = 1": [66, 70, 71, 106, 106, 110, 123, 129, 131, 155, 157, 159, 178, 179, 184, 194, 194, 203, 208, 218, 221, 227, 244, 259, 264, 267, 268, 270, 299, 306, 310, 326, 342, 346, 399, 400, 408, 413, 427, 443, 443, 456, 460, 469, 492, 519, 553, 558, 592, 618, 652, 665, 669, 673, 685, 713, 715, 733, 768, 782]}, "(0, ζ, 0)": {"ζ = 0": [0, 0, 0, 78, 101, 108, 109, 133, 135, 142, 153, 162, 173, 179, 187, 193, 202, 206, 211, 217, 220, 221, 242, 249, 254, 266, 271, 275, 299, 306, 317, 326, 344, 353, 381, 382, 413, 417, 431, 436, 457, 466, 484, 485, 486, 529, 540, 556, 594, 596, 628, 661, 671, 687, 696, 707, 711, 724, 775, 776], "ζ = 1/2*": [48, 64, 75, 87, 93, 105, 121, 123, 136, 143, 160, 161, 178, 179, 181, 187, 199, 209, 212, 212, 222, 239, 239, 248, 255, 267, 273, 274, 294, 306, 317, 331, 340, 346, 390, 393, 413, 423, 426, 440, 450, 461, 463, 478, 500, 526, 538, 558, 594, 614, 624, 665, 672, 685, 690, 713, 716, 722, 773, 779], "ζ = 1": [66, 70, 71, 106, 106, 110, 123, 129, 131, 155, 157, 159, 178, 179, 184, 194, 194, 203, 208, 218, 221, 227, 244, 259, 264, 267, 268, 270, 299, 306, 310, 326, 342, 346, 399, 400, 408, 413, 427, 443, 443, 456, 460, 469, 492, 519, 553, 558, 592, 618, 652, 665, 669, 673, 685, 713, 715, 733, 768, 782]}, "(0, 0, ζ)": {"ζ = 0": [0, 0, 0, 78, 101, 109, 116, 133, 135, 142, 153, 162, 169, 183, 184, 193, 202, 206, 210, 211, 221, 226, 242, 247, 254, 262, 266, 275, 299, 306, 317, 327, 348, 353, 381, 401, 413, 417, 436, 444, 457, 466, 484, 486, 504, 527, 538, 556, 594, 602, 609, 628, 661, 694, 696, 707, 724, 767, 770, 776], "ζ = 1/4*": [45, 46, 88, 93, 105, 107, 127, 131, 137, 138, 146, 153, 167, 183, 184, 192, 193, 198, 206, 208, 215, 234, 236, 249, 250, 253, 273, 284, 304, 306, 324, 329, 346, 352, 382, 390, 417, 421, 437, 451, 456, 458, 476, 480, 508, 522, 545, 549, 591, 602, 610, 629, 666, 677, 707, 707, 732, 768, 772, 774], "ζ = 1/2": [78, 78, 99, 99, 106, 106, 128, 128, 136, 136, 161, 161, 175, 175, 185, 185, 194, 194, 200, 200, 218, 218, 234, 234, 250, 250, 294, 294, 306, 306, 315, 315, 354, 354, 384, 384, 428, 428, 446, 447, 456, 456, 468, 468, 512, 512, 548, 548, 594, 594, 620, 620, 672, 672, 706, 706, 753, 753, 776, 776]}}, "density_of_states": {"bin_width_cm-1": 40, "percent_of_modes": [0, 3, 7, 10, 9, 9, 8, 5, 5, 3, 6, 7, 3, 4, 2, 4, 4, 4, 3, 4]}, "mean_frequency_cm-1": 360, "mean_frequency_by_element_cm-1": {"Ni": 214, "Ga": 247, "Te": 180, "O": 451}, "debye_temperature_of_the_mean_frequency_K": 690, "widest_gap_cm-1": 30, "branch_groups": [{"branches": 34, "range_cm-1": [0, 357], "kinetic_energy_percent": {"O": 37, "Ga": 29, "Ni": 17, "Te": 16}}, {"branches": 14, "range_cm-1": [381, 560], "kinetic_energy_percent": {"O": 87}}, {"branches": 12, "range_cm-1": [590, 782], "kinetic_energy_percent": {"O": 93}}], "zero_point_energy_meV_per_atom": 66.9, "vibrational_free_energy_meV_per_atom": {"50 K": 67, "100 K": 65, "200 K": 56, "298 K": 40, "600 K": -47, "1000 K": -217}, "vibrational_entropy_J_per_K_mol_atoms": {"50 K": 1.2, "100 K": 4.7, "200 K": 12.7, "298 K": 19.5, "600 K": 34.5, "1000 K": 46.6}, "isochoric_heat_capacity_J_per_K_mol_atoms": {"50 K": 2.8, "100 K": 8.0, "200 K": 15.1, "298 K": 19.0, "600 K": 23.1, "1000 K": 24.2}, "isochoric_specific_heat_at_298_K_J_per_g_K": 0.451, "mean_on_site_force_constant_N_per_m": {"Ni": 184, "Ga": 355, "Te": 345, "O": 228}, "rms_displacement_along_one_axis_at_298_K_Å": {"Ni": 0.074, "Ga": 0.073, "Te": 0.069, "O": 0.087}, "rms_displacement_along_one_axis_at_0_K_Å": {"Ni": 0.04, "Ga": 0.037, "Te": 0.032, "O": 0.056}, "rms_displacement_by_axis_at_298_K_Å": {"Ni": {"a": 0.078, "b": 0.073, "c": 0.071}, "Ga": {"a": 0.071, "b": 0.08, "c": 0.068}, "Te": {"a": 0.072, "b": 0.066, "c": 0.068}, "O": {"a": 0.091, "b": 0.088, "c": 0.081}}}, "ground_state": {"method": "r²SCAN+U", "program": "dft", "energy_above_hull_meV_per_atom": 57, "magnetic_order": "antiferromagnetic"}, "notes_on_the_results": {"notes": ["The optical frequencies at Γ are without the shift of the longitudinal modes, which takes none above the highest.", "The zone's boundary is listed only where a wave doubles the cell. The softest mode there has 37% of its kinetic energy on Ga, 25% on Te, 22% on O and 15% on Ni.", "The forces are those of its calculated antiferromagnetic order at 0 K."]}, "run_times": {"this_property": ["r²SCAN+U single point, 271 runs (spin-polarised): from 15 s (40 atoms, 32 k-points) to 2.5 min (80 atoms, 16 k-points) on 16 vCPUs, summing to 4.7 h.", "PBEsol+U single point, 2 runs (40 atoms, spin-polarised): 10 s (24 k-points) and 54 s (96 k-points) on 16 vCPUs (Intel Xeon).", "PBEsol+U relaxation (40 atoms, 24 k-points, spin-polarised, 8 steps): 34 s on 16 vCPUs (Intel Xeon).", "PBEsol+U single point with band energies, 4 runs (40 atoms, 96 k-points, spin-polarised): from 49 s (bands at 84 k-points) to 97 s (bands at 107 k-points) on 16 vCPUs, summing to 4.2 min.", "PBEsol+U DFPT permittivity and Born charges with their ground state (40 atoms, 36 k-points, further k-points of its own for the field's response, spin-polarised): 4.8 min on 16 vCPUs (Intel Xeon).", "phonopy, phonon spectrum and thermal properties from given force constants (20 atoms): 25 s on 4 vCPUs (Intel Xeon).", "phonopy, phonon density of states from given force constants (20 atoms): 9 s on 4 vCPUs (Intel Xeon).", "phonopy, phonon dispersion from given force constants (20 atoms): 2 s on 4 vCPUs (Intel Xeon).", "Together these used 78 vCPU-hours."]}}